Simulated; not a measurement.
{"formula": "LaIn", "space_group": "Cmcm", "property": "electric field gradients and quadrupole couplings", "method": {"name": "r²SCAN", "program": "dft", "known_error": "In our tests on 74 crystals, 83 quadrupole couplings of various elements lay typically 10% from the measured ones, and within 25% four times in five, though small ones can be far off."}, "notes": ["The gradients are for atoms at rest. Vzz is the tensor's principal value of largest size. A coupling is the size of eQVzz/h, for the isotope's tabulated quadrupole moment Q (Stone, IAEA, INDC(NDS)-0833, 2021).", "Spin–orbit coupling is left out, which can move the gradients at and beside In. In our tests it moved some heavy elements' by next to nothing, and Bi's in Bi₂Se₃ by over half."], "caution": "Some of these results are doubtful; see the notes after them.", "structure": {"cell": {"a": 4.861, "b": 11.966, "c": 4.582}, "sites": [["La", "4c", 0, 0.1353, 0.25], ["In", "4c", 0, 0.4223, 0.25]], "relaxed_in": "r²SCAN", "starting_structure": "a guess, made by putting other elements into another crystal's structure, and relaxing or resizing it with learned potentials"}, "values": {"sites": {"La": {"Vzz_1e21_V_per_m2": -3.2, "asymmetry": 0.16, "isotope": "139La", "quadrupole_coupling_size_MHz": 15.9, "highest_NQR_line_MHz": 3.41}, "In": {"Vzz_1e21_V_per_m2": -7.44, "asymmetry": 0.81, "Vzz_axis": "along a", "isotope": "115In", "quadrupole_coupling_size_MHz": 139, "highest_NQR_line_MHz": 21.9}}}, "ground_state": {"method": "r²SCAN", "program": "dft", "energy_above_hull_meV_per_atom": 23, "magnetic_order": "none"}, "notes_on_the_results": {"notes": ["By Löwdin's projections, In's p orbital along the axis of Vzz holds 0.91 electrons, and the two across it 0.77 each on average. These counts move charge from anions to cations, so they compare only between sites with like neighbours, and to about 0.03 electron. In our tests an imbalance of under 0.2 electron followed the gradient poorly.", "At La, a coarser mesh of k-points may change the gradient by up to a quarter, or by 0.04 × 10²¹ V/m² where it is small.", "Where the asymmetry is near 1, Vzz's sign and axis say little.", "The remaining notes are on the crystal's structure and ground state.", "The crystal lies 23 meV per atom above another structure of this formula, one from our own calculations in space group I4/mmm."]}, "run_times": {"this_property": ["r²SCAN single point with electric field gradients, 2 runs (4 atoms): 17 s (2,940 k-points) and 18 s (7,488 k-points) on 16 vCPUs.", "r²SCAN single point (4 atoms, 1,600 k-points): 51 s on 4 vCPUs (Intel Xeon).", "Together these used 13 vCPU-minutes."]}}